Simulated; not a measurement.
{"formula": "Sc3In2Se6", "space_group": "C2/m", "property": "orbital make-up of the electronic states", "method": {"name": "r²SCAN+rVV10, with Löwdin's projections of the states", "program": "our DFT code", "known_error": "In our tests on 61 crystals, our DFT code and VASP agreed within 0.05 eV on a centre and 1 point on a share nine times in ten, but another choice of orbitals often changes a share by 10 to 60% of itself, and typically moves a centre by 0.1 eV, or by 0.3 for an early metal's d and 0.7 for a metal's p."}, "notes": ["Our DFT code projects the states on free atoms' orbitals, made orthogonal by Löwdin's method, and our own script averages over energy, so counts and shares are approximate.", "A shell's centre is the mean energy of the middle 80% of its filled states, over all its element's atoms, and its marks are the means around their 10% and 90% points. Its count includes its share of the bonds, so a formally empty shell has one too.", "Energies are from the Fermi level, and states are counted down to −17 eV. A shell may have gaps between its marks, so its centre is a mean and needn't be a level. Weight in a distant band can pull a mark far out, and the centre too.", "Densities of states are of both spins, and are converged to about 5%, except beside narrow peaks and in dips. Those at the Fermi level are averaged over about 0.1 eV, so beside a steep edge they take in its tail.", "The rest of the states lies in shells that aren't named, such as most elements' outer s, or in no orbital, as between the atoms. Most metals' empty p shells aren't projected on, so their neighbours' counts and shares take in part of that weight.", "The d shell of Sc is wide enough to take in part of the neighbours' states, so its weight in the filled states and at the Fermi level can be too high.", "These states are calculated without spin–orbit coupling, which would split In 5p and Se 4p."], "values": {"filled_shells": {"Sc 3d": {"electrons_per_atom": 1.7, "centre_eV": null, "lower_mark_eV": null, "upper_mark_eV": -0.7}, "In 5s": {"electrons_per_atom": 1.6, "centre_eV": -3.46, "lower_mark_eV": -6.9, "upper_mark_eV": -0.2}, "In 5p": {"electrons_per_atom": 1.2, "centre_eV": null, "lower_mark_eV": null, "upper_mark_eV": -2.6}, "Se 4p": {"electrons_per_atom": 4.7, "centre_eV": -2.99, "lower_mark_eV": -4.9, "upper_mark_eV": -1.6}}, "states_at_the_fermi_level_per_eV_per_atom": 0.3, "mean_states_per_eV_per_atom_in_ranges_from_the_fermi_level": {"−1.5 to 0 eV": 0.26, "−0.3 to 0 eV": 0.35, "0 to 0.3 eV": 0.2, "0 to 1.5 eV": 0.16}, "shares_at_the_fermi_level_percent": {"In 5s": 37, "Se 4p": 35, "Sc 3d": 22, "In 5p": 1, "the rest": 6}, "states_at_the_fermi_level_per_eV_per_atom_of_its_element": {"Sc 3d": 0.24, "In 5s": 0.61, "In 5p": 0.013, "Se 4p": 0.19}}, "structure": {"cell": {"a": 6.722, "b": 11.636, "c": 7.433, "beta": 107.62}, "sites": [["Sc", "2a", 0, 0, 0], ["Sc", "4g", 0, 0.3322, 0], ["In", "4h", 0, 0.1661, 0.5], ["Se", "4i", 0.2588, 0, 0.7869], ["Se", "8j", 0.2378, 0.168, 0.217]], "relaxed_in": "r²SCAN+rVV10", "starting_structure": "a calculated one from the Alexandria database"}, "ground_state": {"method": "r²SCAN+rVV10", "program": "our DFT code", "energy_above_hull_meV_per_atom": 70, "magnetic_order": "none"}, "notes_on_the_results": {"notes": ["Part of Sc 3d lies far down, among the s bands, which pull its lower mark down to −8.9 eV, and can pull its centre too, which comes out at −2.90 eV, so neither is given as a value.", "Part of In 5p lies far down, among the s bands, which pull its lower mark down to −13.2 eV, and can pull its centre too, which comes out at −5.95 eV, so neither is given as a value.", "Within 1.5 eV of the Fermi level the density of states, per eV and atom and averaged over about 0.1 eV, is highest (0.58) at the upper end of that range. Within 1.5 eV of the Fermi level it is lowest (0.018) at +0.95 eV."]}, "run_times": {"this_property": ["Our DFT code, r²SCAN+rVV10 single point with density of states (11 atoms, 245 k-points, 1,440-point k-mesh for the density of states): 47 s on 16 vCPUs (AMD EPYC)."]}}